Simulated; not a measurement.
{"formula": "Ba2Si5N8", "space_group": "Pmn2_1", "property": "electronic permittivity and Born charges", "method": {"name": "HSE06 perturbation theory, with the ions held, on the structure from r²SCAN", "program": "dft", "known_error": "In our tests of HSE06 on 19 crystals without moments, the electronic permittivity was typically 2% from the measured one, and at worst 35% too low."}, "notes": ["Those differ slightly, which adds to the error of any difference between the runs, and can by itself fail a check.", "The indices and the reflectance, at normal incidence, hold well below the gap and above the vibrations, and the polarisability is by Clausius and Mossotti's relation. A single permittivity is a mean over directions, and the single index and the reflectance follow from the mean electronic permittivity. The principal indices are listed lowest first, and the birefringence is their spread.", "Tensors have x along a and y in the plane of a and b, and a Born tensor is that of the atom at its site's listed position, with a row for each direction of the field. An element's sites are numbered in the structure's order.", "The structure's stability wasn't tested in HSE06.", "The remaining notes are on the crystal's structure and ground state.", "The gap in r²SCAN is typically 20 to 30% too narrow, by our tests."], "caution": "Some of these results are doubtful; see the notes after them.", "values": {"electronic_permittivity": 4.44, "refractive_index": 2.11, "principal_refractive_indices": [2.1, 2.106, 2.118], "birefringence": 0.017, "reflectance_below_the_gap": 0.127, "electronic_polarisability_Å3_per_formula_unit": 24.1, "electronic_permittivity_tensor": [[4.43, 0, 0], [0, 4.48, 0], [0, 0, 4.41]], "born_charges_e": [{"site": "Ba1", "mean": 2.71, "tensor": [[2.9, 0, 0], [0, 2.56, -0.32], [0, -0.28, 2.68]]}, {"site": "Ba2", "mean": 2.76, "tensor": [[2.86, 0, 0], [0, 2.79, 0.24], [0, 0.26, 2.62]]}, {"site": "Si1", "mean": 3.42, "tensor": [[3.15, 0, 0], [0, 3.81, 0.06], [0, -0.13, 3.29]]}, {"site": "Si2", "mean": 3.42, "tensor": [[3.26, 0, 0], [0, 3.69, 0], [0, 0.11, 3.3]]}, {"site": "Si3", "mean": 3.08, "tensor": [[2.63, 0, 0], [0, 3.38, 0.05], [0, 0, 3.23]]}, {"site": "Si4", "mean": 3.22, "tensor": [[3.28, 0.18, 0.1], [0.05, 3.35, -0.21], [0.12, -0.07, 3.04]]}, {"site": "N1", "mean": -2.66, "tensor": [[-2.68, 0, 0], [0, -2.64, 0.65], [0, 0.69, -2.66]]}, {"site": "N2", "mean": -2.59, "tensor": [[-2.83, 0, 0], [0, -1.97, -0.31], [0, -0.36, -2.98]]}, {"site": "N3", "mean": -2.82, "tensor": [[-2.24, 0, 0], [0, -3.5, 0.68], [0, 0.8, -2.73]]}, {"site": "N4", "mean": -2.8, "tensor": [[-2.3, 0, 0], [0, -3.29, -0.63], [0, -0.74, -2.81]]}, {"site": "N5", "mean": -2.73, "tensor": [[-2.67, -0.3, 0.05], [-0.33, -3.23, 0.06], [0.02, 0.04, -2.28]]}, {"site": "N6", "mean": -2.75, "tensor": [[-2.98, 0.35, 0.27], [0.43, -2.55, 0.41], [0.25, 0.33, -2.73]]}]}, "structure": {"cell": {"a": 5.784, "b": 6.968, "c": 9.387}, "sites": [["Ba", "2a", 0, 0.1201, 0], ["Ba", "2a", 0, 0.1442, 0.3676], ["Si", "2a", 0, 0.5804, 0.9072], ["Si", "2a", 0, 0.6001, 0.4712], ["Si", "2a", 0, 0.9475, 0.6903], ["Si", "4b", 0.2493, 0.6639, 0.1887], ["N", "2a", 0, 0.4235, 0.6031], ["N", "2a", 0, 0.5818, 0.0973], ["N", "2a", 0, 0.8014, 0.8386], ["N", "2a", 0, 0.8242, 0.5327], ["N", "4b", 0.2383, 0.0947, 0.6982], ["N", "4b", 0.2469, 0.554, 0.3611]], "relaxed_in": "r²SCAN", "starting_structure": "a calculated one from the Materials Project"}, "ground_state": {"method": "r²SCAN", "program": "dft", "energy_above_hull_meV_per_atom": 0, "magnetic_order": "none"}, "notes_on_the_results": {"notes": ["The field's k-mesh was a little too coarse. So HSE06's response is corrected by two thirds of the change that r²SCAN shows from that mesh to a converged one, since HSE06's electronic permittivity changed by about that share in our tests. Uncorrected, the mean electronic permittivity is 4.38."]}, "run_times": {"this_property": ["HSE06 single point (30 atoms, 8 k-points): 22 s on 16 vCPUs (AMD EPYC).", "HSE06 DFPT permittivity and Born charges with their ground state (30 atoms, 8 k-points): 7.8 min on 16 vCPUs (AMD EPYC).", "r²SCAN DFPT permittivity and Born charges with their ground state (30 atoms, 8 k-points): 53 s on 16 vCPUs (AMD EPYC).", "r²SCAN DFPT permittivity and Born charges with their ground state (30 atoms, 24 k-points, further k-points of its own for the field's response): 30 s on 16 vCPUs (AMD EPYC).", "Together these used 2.5 vCPU-hours."]}}